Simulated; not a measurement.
{"formula": "BaCa4Cu2N4", "space_group": "P4/ncc", "property": "surface energy and band edges", "of": {"face": "(1 1 0)", "termination": "half a plane of Ba, with CuN2 at 1.13 Å beneath it as cut"}, "method": {"name": "r²SCAN on a slab, with HSE06 for the band edges that are marked so", "program": "dft", "known_error": "In our tests on ten faces, ionisation energies were on average 0.4 eV off in HSE06 and 0.8 in r²SCAN, and up to 1.1 and 1.7 too low (MgO), and seven faces' affinities 0.3 and 0.4 eV off on average, and up to 0.9 and 1.2; the surface energy is untested."}, "notes": ["The band edges are the crystal's own, and leave out the face's states in the gap.", "The cut leaves half of one plane on each side, and a face that ends in a whole plane can have very different values.", "The cut breaks 5.5 Ba–N (2.90 Å) and 5.5 Ca–N (2.46 Å) bonds per nm², for the two new faces together.", "The slab is bare and stoichiometric. A learned potential (PET-OMat) chose its cut and starting positions, from which r²SCAN relaxed it, with its middle held. A reconstruction may have been missed."], "caution": "The crystal's structure or ground state is in some doubt; see the notes after the results.", "values": {"surface_energy_J_per_m2": 0.87, "ionisation_energy_eV": 2.07, "electron_affinity_eV": 1.63, "ionisation_energy_hse06_eV": 2.45, "electron_affinity_hse06_eV": 1.29, "gap_at_face_eV": 0.19, "filled_surface_states_above_valence_top_eV": 0.12, "empty_surface_states_below_conduction_bottom_eV": 0.13, "tensile_surface_stress_averaged_over_directions_N_per_m": 0.7, "outer_atoms_move_out_from_slab_middle_A": {"Ba": -0.08}}, "structure": {"origin_choice": 2, "cell": {"a": 8.228, "c": 12.42}, "sites": [["Ba", "4c", 0.25, 0.25, 0.1555], ["Ca", "16g", 0.0839, 0.6306, 0.0877], ["Cu", "8f", 0.097, 0.903, 0.25], ["N", "16g", 0.0693, 0.6245, 0.8963]], "relaxed_in": "r²SCAN", "starting_structure": "a measured one from the Crystallography Open Database", "slab": {"atoms": 132, "thickness_A": 17.5, "surface_cell": {"a": 11.64, "b": 12.42, "gamma": 90.0}}}, "ground_state": {"method": "r²SCAN", "program": "dft", "energy_above_hull_meV_per_atom": 0, "magnetic_order": "none"}, "notes_on_the_results": {"notes": ["The remaining notes are on the crystal's structure and ground state.", "In r²SCAN, a gap as narrow as this crystal's is often half the real one, or less."]}, "run_times": {"this_property": ["The learned potential PET-OMat, first guess at the structure, which DFT may not use (44 atoms): 10 s on 4 vCPUs (AMD EPYC).", "The learned potential PET-OMat, screening and relaxations of candidate slabs, 4 runs: from 44 s (at most 128 atoms, 1 face) to 11 min (at most 200 atoms, 9 faces) on 16 vCPUs (AMD EPYC), summing to 18 min.", "r²SCAN single point, 17 runs: from 25 s (44 atoms, 16 k-points, cell with vacuum) to 12 min (132 atoms, 35 k-points, cell with vacuum) on 16 vCPUs, summing to 47 min.", "r²SCAN single point (44 atoms, 4 k-points, cell with vacuum): 53 s on 4 vCPUs (Intel Xeon).", "r²SCAN relaxation in a fixed cell, 6 runs (cell with vacuum): from 15 s (44 atoms, 9 k-points, 4 steps) to 3.9 min (132 atoms, 6 k-points, 6 steps) on 16 vCPUs (Intel Xeon), summing to 14 min.", "r²SCAN single point with band energies, 4 runs: from 12 s (44 atoms, 32 k-points, bands at 1 k-point) to 6.7 min (132 atoms, 12 k-points, bands at 17 k-points, cell with vacuum) on 16 vCPUs, summing to 11 min.", "HSE06 single point (44 atoms, 18 k-points): 48 s on 32 vCPUs (Intel Xeon).", "HSE06 single point, 3 runs (4 k-points, cell with vacuum): from 84 s (44 atoms) to 17 min (88 atoms) on 16 vCPUs (Intel Xeon), summing to 28 min.", "Together these used 32 vCPU-hours.", "These runs were for 5 cuts of its faces together."]}}